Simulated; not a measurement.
{"formula": "CoTaWO6", "space_group": "P4_2nm", "property": "orbital make-up of the electronic states", "method": {"name": "r²SCAN+U (U = 2.3 eV on Co and 3 eV on W), with Löwdin's projections of the states", "program": "our DFT code", "known_error": "In our tests on eleven compounds of Cr to Ni, VASP's U, which acts on other orbitals than our DFT code's, gave the d states 1 to 9 points more of the valence edge, in one made the lowest empty state another band's, and moved the d states' centre up by up to 0.4 eV and the anion's p down by up to 0.6 in the five where those were compared, while another choice of orbitals often changes a share by 10 to 60% of itself."}, "notes": ["Our DFT code projects the states on free atoms' orbitals, made orthogonal by Löwdin's method, and our own script averages over energy, so counts and shares are approximate.", "A shell's centre is the mean energy of the middle 80% of its filled states, over all its element's atoms, and its marks are the means around their 10% and 90% points. Its count includes its share of the bonds, so a formally empty shell has one too.", "What a shell has below the lowest energy that is counted, as in the 2s bands of N, O and F, is left out, so its count can be short.", "Energies are from the valence-band top, and states are counted down to −12 eV. A shell may have gaps between its marks, so its centre is a mean and needn't be a level. Weight in a distant band can pull a mark far out, and the centre too.", "The U lowers the filled states of the shell that it acts on and raises the empty ones, so these figures depend on its size.", "The shares of the highest filled and the lowest empty state are means over any states that are degenerate with them. Those within 0.3 eV can differ, since a flatter band nearby can outweigh that state.", "The rest of the states lies in shells that aren't named, such as most elements' outer s, or in no orbital, as between the atoms. Most metals' empty p shells aren't projected on, so their neighbours' counts and shares take in part of that weight.", "These states are calculated without spin–orbit coupling, which would split Ta 5d and W 5d.", "The remaining notes are on the crystal's structure and ground state.", "The gap in r²SCAN+U may be too narrow, but a U on Mo or W can also open a gap in a crystal that is really a metal.", "The magnetic orders were compared without spin–orbit coupling, which is strong on W, and can change which is lowest.", "r²SCAN+U can choose the wrong magnetic order, or give one to a crystal that really has none."], "caution": "The crystal's structure or ground state is in some doubt; see the notes after the results.", "structure": {"cell": {"a": 4.673, "c": 9.316}, "sites": [["Co", "2a", 0, 0, 0], ["Ta", "2a", 0, 0, 0.3369], ["W", "2a", 0, 0, 0.6662], ["O", "4c", 0.1923, 0.1923, 0.4979], ["O", "4c", 0.204, 0.204, 0.8247], ["O", "4c", 0.2109, 0.2109, 0.1763]], "relaxed_in": "r²SCAN+U (U = 2.3 eV on Co and 3 eV on W)", "starting_structure": "a calculated one from the Alexandria database"}, "values": {"filled_shells": {"Co 3d": {"electrons_per_atom": 7.2, "centre_eV": -3.22, "lower_mark_eV": -6.1, "upper_mark_eV": -1.2}, "Ta 5d": {"electrons_per_atom": 2.3, "centre_eV": -5.47, "lower_mark_eV": -7.2, "upper_mark_eV": -2.9}, "W 5d": {"electrons_per_atom": 3.2, "centre_eV": -4.82, "lower_mark_eV": -7.3, "upper_mark_eV": -0.3}, "O 2p": {"electrons_per_atom": 5.0, "centre_eV": -4.24, "lower_mark_eV": -6.8, "upper_mark_eV": -2.0}}, "shares_within_0.3_eV_of_the_valence_band_top_percent": {"W 5d": 51, "O 2p": 36, "Co 3d": 6, "Ta 5d": 3, "the rest": 4}, "shares_within_0.3_eV_of_the_conduction_band_bottom_percent": {"W 5d": 51, "Ta 5d": 24, "O 2p": 15, "Co 3d": 7, "the rest": 3}, "shares_of_the_highest_filled_state_percent": {"W 5d": 49, "O 2p": 38, "Ta 5d": 6, "Co 3d": 5, "the rest": 3}, "shares_of_the_lowest_empty_state_percent": {"W 5d": 53, "Ta 5d": 23, "O 2p": 13, "Co 3d": 8, "the rest": 3}}, "ground_state": {"method": "r²SCAN+U", "program": "our DFT code", "energy_above_hull_meV_per_atom": 15, "magnetic_order": "antiferromagnetic"}, "notes_on_the_results": {"notes": ["The remaining notes are on the crystal's structure and ground state.", "The lowest calculated mixture of competing phases rests on the fitted energy of Co, with which that metal's compounds are usually off by 0.1 eV for each of its atoms, and seldom by over 0.3. Alloys and other metal-rich compounds of Co are left out in r²SCAN+U, and one of them might lower the mixture.", "The electrons with a U may settle in several states, and this is the lowest that a search found in this cell."]}, "run_times": {"this_property": ["Our DFT code, r²SCAN+U single point with density of states (36 atoms, 4×4×4 k-mesh, 9×9×9 k-mesh for the density of states, spin-polarised): 1.9 min on 16 vCPUs (AMD EPYC)."]}}